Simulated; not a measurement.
{"formula": "CaAl2SiO6", "space_group": "C2", "property": "Bader charges", "method": {"name": "r²SCAN, with Bader's analysis of the density", "program": "our DFT code", "known_error": "In our tests on over 100 crystals, our DFT code's and VASP's mean charges of an element differed by 0.01 e in the median, and by about 0.3 e at most, in perchlorates, where our DFT code's match a calculation with all the electrons."}, "notes": ["A Bader charge is not an oxidation state: in a salt it's usually smaller, and in an alloy it also counts how the atoms share the space.", "Our own script averages the atoms' charges, and gives any maximum of the density on a bond between two like atoms of a non-metal or metalloid to those atoms.", "The remaining notes are on the crystal's structure and ground state.", "The gap in r²SCAN is typically 20 to 30% too narrow, by our tests."], "values": {"mean_charges_e": {"Ca": 1.62, "Al": 2.58, "Si": 3.32, "O": -1.69}, "mean_basin_volumes_Å3": {"Ca": 11.3, "Al": 3.4, "Si": 2.7, "O": 14.1}}, "structure": {"cell": {"a": 9.604, "b": 8.633, "c": 5.281, "beta": 105.93}, "sites": [["Ca", "2a", 0, 0, 0], ["Ca", "2b", 0, 0.3775, 0.5], ["Al", "2a", 0, 0.5996, 0], ["Al", "2b", 0, 0.7789, 0.5], ["Al", "4c", 0.2146, 0.2878, 0.0368], ["Si", "4c", 0.2091, 0.0931, 0.5323], ["O", "4c", 0.0959, 0.7712, 0.8627], ["O", "4c", 0.1134, 0.6071, 0.3825], ["O", "4c", 0.1283, 0.4597, 0.928], ["O", "4c", 0.1389, 0.9244, 0.4458], ["O", "4c", 0.1431, 0.2031, 0.2756], ["O", "4c", 0.1459, 0.1636, 0.7628]], "relaxed_in": "r²SCAN", "starting_structure": "a calculated one from the Open Quantum Materials Database"}, "ground_state": {"method": "r²SCAN", "program": "our DFT code", "energy_above_hull_meV_per_atom": 21, "magnetic_order": "none"}, "run_times": {"this_property": ["Our DFT code, r²SCAN single point with Bader charges (20 atoms, 180 k-points): 13 s on 16 vCPUs (AMD EPYC)."]}}